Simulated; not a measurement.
{"formula": "SrGeSe2", "space_group": "Pmc2_1", "property": "Seebeck coefficient against doping and temperature", "of": {"carriers": "holes"}, "method": {"name": "Boltzmann equation at a constant relaxation time, on HSE06's bands with spin–orbit coupling, as our own script fitted them to its levels and r²SCAN's", "program": "The DFT code and BoltzTraP2 26.3.1", "known_error": "In our tests on 16 doped crystals with gaps under 1 eV in r²SCAN, it missed 66 measured coefficients by 20 μV/K in the median, and nine in ten by under 70. Our checks add no k-points between the lines that a note describes, so a value can occasionally be off by several times what they show, above all where many bands cross near an edge, as in a supercell."}, "notes": ["Each mass is that of one parabolic band with as many holes and the same conductivity or Seebeck coefficient.", "The values without an axis are for grains of all orientations side by side.", "While one sign of carrier conducts, the coefficient depends on how the relaxation time changes with energy, and not on its length. The second set of values has scattering in proportion to the density of states, which in doped crystals missed measurements by more, nearly always falling short, and sometimes had the wrong sign.", "Doping only moves the Fermi level in the static crystal's bands, which is crude at 10²¹ per cm³. Phonon drag and polarons are left out, and whether the crystal can be so doped or so heated isn't calculated."], "caution": "Some of these results are doubtful; see the notes after them.", "structure": {"cell": {"a": 4.204, "b": 4.282, "c": 11.469}, "sites": [["Sr", "2a", 0, 0.2165, 0], ["Ge", "2b", 0.5, 0.3665, 0.2294], ["Se", "2a", 0, 0.2639, 0.718], ["Se", "2b", 0.5, 0.2851, 0.4377]], "relaxed_in": "r²SCAN+rVV10", "starting_structure": "a calculated one from the Open Quantum Materials Database"}, "values": {"net_doping_per_cm3": [1e+18, 1e+19, 1e+20, 1e+21], "seebeck_coefficient_microvolt_per_K": {"300 K": [455, 268, 125, 53], "600 K": [596, 401, 223, 100], "900 K": [664, 481, 292, 136]}, "seebeck_coefficient_with_scattering_by_density_of_states_microvolt_per_K": {"300 K": [360, 174, 51, 8], "600 K": [482, 287, 116, 22], "900 K": [492, 363, 178, 49]}, "seebeck_coefficient_by_axis_microvolt_per_K": {"a": {"300 K": [450, 263, 127, 53], "600 K": [597, 402, 226, 102], "900 K": [671, 484, 294, 138]}, "b": {"300 K": [473, 284, 133, 55], "600 K": [610, 414, 233, 104], "900 K": [667, 492, 301, 142]}, "c": {"300 K": [452, 263, 111, 46], "600 K": [575, 379, 200, 88], "900 K": [636, 457, 268, 120]}}, "conductivity_over_relaxation_time_1e18_per_ohm_m_s": {"300 K": [0.059, 0.58, 5.0, 35], "600 K": [0.047, 0.47, 4.4, 32], "900 K": [0.039, 0.38, 3.7, 29]}, "conductivity_over_relaxation_time_by_axis_1e18_per_ohm_m_s": {"a": {"300 K": [0.1, 0.99, 8.4, 61], "600 K": [0.081, 0.8, 7.5, 57], "900 K": [0.067, 0.66, 6.4, 52]}, "b": {"300 K": [0.038, 0.38, 3.7, 28], "600 K": [0.034, 0.34, 3.3, 26], "900 K": [0.03, 0.29, 2.9, 24]}, "c": {"300 K": [0.037, 0.36, 3.0, 15], "600 K": [0.027, 0.26, 2.3, 14], "900 K": [0.02, 0.19, 1.8, 13]}}, "undoped_seebeck_coefficient_microvolt_per_K": {"600 K": -249, "900 K": -214}, "undoped_seebeck_coefficient_with_scattering_by_density_of_states_microvolt_per_K": {"600 K": -749, "900 K": -568}, "undoped_seebeck_coefficient_by_axis_microvolt_per_K": {"a": {"600 K": 22, "900 K": -77}, "b": {"600 K": -500, "900 K": -345}, "c": {"600 K": -359, "900 K": -286}}, "undoped_conductivity_over_relaxation_time_1e18_per_ohm_m_s": {"600 K": 0.00012, "900 K": 0.0078}, "undoped_conductivity_over_relaxation_time_by_axis_1e18_per_ohm_m_s": {"a": {"600 K": 0.00015, "900 K": 0.01}, "b": {"600 K": 0.00013, "900 K": 0.0083}, "c": {"600 K": 7.9e-05, "900 K": 0.0047}}, "undoped_carriers_of_each_sign_per_cm3": {"600 K": 910000000000000.0, "900 K": 6.5e+16}, "fermi_level_below_the_valence_band_top_eV": {"300 K": [-0.06, 0.0, 0.09, 0.27], "600 K": [-0.21, -0.09, 0.05, 0.25], "900 K": [-0.39, -0.21, -0.02, 0.22]}, "conductivity_mass_in_electron_masses": {"300 K": [0.48, 0.49, 0.56, 0.81], "600 K": [0.6, 0.6, 0.64, 0.87], "900 K": [0.73, 0.73, 0.76, 0.96]}, "seebeck_mass_in_electron_masses": {"300 K": [0.74, 0.78, 1.0, 1.8], "600 K": [1.1, 1.1, 1.3, 1.8], "900 K": [1.4, 1.4, 1.5, 1.8]}, "highest_power_factor_over_relaxation_time_1e10_W_per_m_K2_s": {"300 K": 9.9, "600 K": 33, "900 K": 55}, "doping_at_that_power_factor_per_cm3": {"300 K": 6e+20, "600 K": 9e+20, "900 K": 9e+20}, "seebeck_coefficient_at_that_power_factor_microvolt_per_K": {"300 K": 64, "600 K": 107, "900 K": 141}, "with_a_coefficient_of_at_least_100_microvolt_per_K": {"highest_power_factor_over_relaxation_time_1e10_W_per_m_K2_s": {"300 K": 8.6}, "doping_at_that_power_factor_per_cm3": {"300 K": 2e+20}, "seebeck_coefficient_at_that_power_factor_microvolt_per_K": {"300 K": 101}}, "gap_of_these_bands_eV": 1.07}, "ground_state": {"method": "r²SCAN+rVV10", "program": "dft", "energy_above_hull_meV_per_atom": 42, "magnetic_order": "none"}, "notes_on_the_results": {"notes": ["The bands are r²SCAN's, corrected by a fit to HSE06's own levels at 40 k-points. Near the edges the fit misses a point that is left out of it by about 3 meV, on average.", "The bands have a gap of 1.07 eV, against a gap of 0.88 eV in r²SCAN with spin–orbit coupling.", "Within 0.3 eV of their top, the valence bands have maxima at a point near k = (0.07, 0.5, 0) (2 valleys, in one spin–orbit branch), at a point near k = (0.08, 0.5, 0) (2 valleys, in one spin–orbit branch, 0.04 eV lower), at a point near k = (0.45, 0, 0) (2 valleys, in one spin–orbit branch, 0.18 eV lower) and at the zone-boundary point k = (0.5, 0, 0) (one valley, in one spin–orbit branch, 0.20 eV lower). Here k is in the reciprocal axes of the conventional cell. Valleys with a barrier of under 15 meV between them count as one. Where the coupling parts the spins, a valley that is named for a point may lie beside it. Where two bands cross, the interpolation can make the crossing look like a valley.", "The sums count the calculated bands' states within 1.2 eV of the band edges, with BoltzTraP2's limit on the Fermi function's argument (fd._FD_XMAX) set to 60. For the second set, our script finds the mean squared velocity at each energy in bins of 0.005 meV, on up to eight randomly shifted k-meshes.", "BoltzTraP2 interpolated the bands from 1,144 k-points that symmetry leaves distinct, and misses further points near the edges by about 1 meV. The crystal's lattice planes lie up to 11.5 Å apart, so each k-point near a band edge was put on a line of 16 across the zone, at right angles to those planes. As a check, the sums were repeated with lines of half as many, and with a Fourier series that is smoother from one line to the next, each time with other random shifts. That changes the given tables of Seebeck coefficients and conductivities by 2% or less, with a coefficient's size taken as at least 86 μV/K and at most 500.", "The undoped crystal's own electrons and holes change the coefficient by 10 μV/K or more up to 10¹⁸ per cm³ at 900 K, and the second set's often at heavier doping and lower temperature too. Those values hang on the gap, and on giving electrons and holes the same relaxation time.", "The undoped values hang on the gap, and the coefficient above all on the assumption that electrons and holes have the same relaxation time. At 600 and 900 K they hold only for a perfect crystal, since a real one's defects can outnumber so few carriers. At 300 K so few carriers cross the gap that they aren't given.", "The highest power factor is sought among the dopings of 10¹⁷ to 10²¹ per cm³ that give the coefficient the carriers' own sign, and leave the Fermi level within 0.5 eV of the gap. At 300 K its coefficient is under 100 μV/K in size, so the carriers' own conduction of heat would leave a poor thermoelectric.", "The remaining notes are on the crystal's structure and ground state.", "At its size, the gap in r²SCAN+rVV10 is typically 20 to 40% too narrow, by our tests, and can be under half the real one."]}, "run_times": {"this_property": ["r²SCAN single point, 2 runs (8 atoms): 10 s (50 k-points) and 25 s (196 k-points) on 4 vCPUs (Intel Xeon 6975P-C).", "r²SCAN single point with band energies, 5 runs (8 atoms, 50 k-points): from 5 s (bands at 6 k-points) to 40 s (bands at 86 k-points) on 4 vCPUs, summing to 71 s.", "r²SCAN+SOC single point with band energies, 5 runs (8 atoms, 50 k-points): from 11 s (bands at 33 k-points) to 38 s (bands at 73 k-points) on 16 vCPUs, summing to 2.1 min.", "r²SCAN+SOC single point with band energies, 3 runs (8 atoms, 50 k-points): from 38 s (bands at 8 k-points) to 93 s (bands at 9 k-points) on 4 vCPUs, summing to 2.9 min.", "Gaussian-process model of a hybrid's correction to the bands, 3 runs: 2 to 3 s each on 4 vCPUs (Intel Xeon), summing to 8 s.", "HSE06+SOC single point with band energies, 2 runs (8 atoms, 18 k-points, light settings): 2.7 min (bands at 14 k-points) and 5.1 min (bands at 18 k-points) on 16 vCPUs (Intel Xeon).", "r²SCAN+SOC single point with band energies, 7 runs (8 atoms, 50 k-points): from 89 s (bands at 116 k-points) to 3.5 min (bands at 117 k-points) on 16 vCPUs (Intel Xeon), summing to 14 min.", "BoltzTraP2, band interpolation and Boltzmann transport, 3 runs (8 atoms, 12 bands): from 37 s to 61 s (both of those: 1,144 irreducible k-points) on 4 vCPUs (AMD EPYC), summing to 2.4 min.", "BoltzTraP2, band interpolation and search for valleys (8 atoms, 12 bands, 332 irreducible k-points): 13 s on 4 vCPUs (AMD EPYC).", "Together these used 6.8 vCPU-hours."]}}